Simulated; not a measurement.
{"formula": "RuP3", "space_group": "P-1", "property": "point defect", "of": {"defect": "S on P's site", "site": ["P", "2i", 0.1825, 0.0519, 0.9409]}, "method": {"name": "r²SCAN supercell at one k-point, searched from several starting structures in PBEsol, corrected for its size, and set against HSE06's band edges", "program": "VASP 6.6.1, with our DFT code for the band edges and the permittivity, and pydefect 0.10.1 for the correction", "known_error": "Twenty donors' levels were 0.15 eV from measured ones on average, but the seven deeper than 0.1 eV were 0.4 off and the worst 1.4; formation energies were 0.5 eV off for Schottky and Frenkel pairs, nearly all in halides, and a like calculation of neutral oxygen vacancies was 0.8 eV off."}, "notes": ["Only the nearest neighbours are listed, so longer bonds may be left out.", "The remaining notes are on the crystal's structure and ground state.", "The gap in r²SCAN is typically 20 to 30% too narrow, by our tests."], "caution": "Some of these results are doubtful; see the notes after them.", "structure": {"cell": {"a": 5.895, "b": 5.953, "c": 8.118, "alpha": 68.66, "beta": 70.26, "gamma": 72.78}, "sites": [["Ru", "2i", 0.2232, 0.3664, 0.0437], ["Ru", "2i", 0.2726, 0.0699, 0.6278], ["P", "2i", 0.1604, 0.7815, 0.3424], ["P", "2i", 0.1774, 0.6619, 0.7658], ["P", "2i", 0.1825, 0.0519, 0.9409], ["P", "2i", 0.3068, 0.4713, 0.5521], ["P", "2i", 0.3297, 0.0814, 0.3195], ["P", "2i", 0.3476, 0.6832, 0.0855]], "relaxed_in": "r²SCAN", "starting_structure": "a calculated one from the Materials Project"}, "values": {"host_band_gap_eV": 1.93, "stable_charges": [1, 0], "further_charges_may_be_stable": true, "transition_levels": [{"charges": "+1/0", "above_valence_band_eV": 1.91, "below_conduction_band_eV": 0.02, "kind": "shallow donor"}], "formation_energy_with_fermi_level_at_valence_band_top_eV": {"+1": -0.62, "0": 1.29}, "formation_energy_with_fermi_level_in_mid_gap_eV": 0.34, "growth_for_these_energies": {"favours_the_defect": "most", "chemical_potentials_from_elements_at_0_K_eV": {"S": -0.36, "P": -0.23}, "in_equilibrium_with": ["solid RuP₄ from the Materials Project", "solid RuPS from our own calculations"]}}, "ground_state": {"method": "r²SCAN", "program": "our DFT code", "energy_above_hull_meV_per_atom": 0, "magnetic_order": "none"}, "notes_on_the_results": {"notes": ["Charges from +1 to −1 were calculated, in a supercell of 64 atoms whose images lie 9.5 Å apart. There, at one mean-value k-point, away from Γ, VASP relaxed twelve defect structures with PBEsol, and then, with r²SCAN, the best at each charge that the defect held. A relaxation stops, often at its first step in the second functional, once it is predicted to gain under 4 meV more in the first or 8 meV in the second, and that gain is counted. One that runs out of steps may have up to 50 meV left. The size correction (after Kumagai and Oba) uses a static permittivity of 20 to 21 by axis. Of three sites it is on the one that is lowest at a charge of +1, by 0.30 and 0.54 eV in PBEsol. Its other charges were started only there, and on another site its levels may differ. Of the six sites that P has, only three were calculated.", "Aligned by the mean electrostatic potential, HSE06's valence-band top lies 0.57 eV below r²SCAN's, and its conduction-band bottom 0.18 eV above r²SCAN's, whose gap is 1.17 eV with the supercell's settings. Unless it is said below, a deep level stays put while those edges move, so its depth changes by that edge's shift.", "The level (+1/0) is shallow: no deeper state of its electron was found by a search that began in PBEsol, and a hydrogen-like model with a calculated band mass of 0.7 free-electron masses binds it by roughly 0.022 eV.", "At a charge of +1, it has 2 P at 2.19 to 2.23 Å and 2 Ru at 2.37 to 2.45 Å, where P had 2 P at 2.18 to 2.21 Å and 2 Ru at 2.40 Å.", "This method can miss carriers that trap themselves on low-spin Co in its oxides, so it may miss one on Ru here, and a shallow level may in truth be deep. At a charge of −1 the extra electrons spread widely from each of the search's usual starting structures that settled in PBEsol, whose conduction band lies too low. So four distorted starting structures were relaxed again at a k-point where that band lies 0.12 eV higher. None gave a settled structure with those electrons localised in the gap. A DX centre isn't ruled out.", "With the Fermi level at the valence-band top, the formation energy is 3.22 eV at a charge of −1. By these runs that charge is never stable, and in a larger cell the defect may not keep it.", "With the Fermi level less than 0.62 eV above the valence-band top its energy is below zero, so it would form until it had pushed the Fermi level back."]}, "run_times": {"this_property": ["Our DFT code, r²SCAN single point (16 atoms, 48 k-points): 12 s on 4 vCPUs (AMD EPYC).", "Our DFT code, HSE06 single point with band energies (16 atoms, 75 k-points, bands at 5 k-points): 6.0 min on 16 vCPUs (AMD EPYC).", "Our DFT code, r²SCAN single point with band energies (16 atoms, 75 k-points, bands at 4 k-points): 7 s on 16 vCPUs (AMD EPYC).", "Our DFT code, r²SCAN DFPT Γ-point phonons, permittivity and Born charges with their ground state (16 atoms, 112 k-points, further k-points of its own for the field's response): 2.4 min on 16 vCPUs (AMD EPYC).", "pydefect, finite-size charge corrections, 12 runs: 2 to 3 s each on 4 vCPUs (AMD EPYC), summing to 32 s.", "Its runs, timed or not, include those on the perfect crystal, and any on an element, but not those behind its hull of competing phases."]}}